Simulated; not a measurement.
{"formula": "Y3RuAg", "space_group": "C2/m", "property": "electric field gradients and quadrupole couplings", "method": {"name": "r²SCAN", "program": "dft", "known_error": "In our tests on 74 crystals, 83 quadrupole couplings of various elements lay typically 10% from the measured ones, and within 25% four times in five, though small ones can be far off."}, "notes": ["The gradients are for atoms at rest. Vzz is the tensor's principal value of largest size. A coupling is the size of eQVzz/h, for the isotope's tabulated quadrupole moment Q (Stone, IAEA, INDC(NDS)-0833, 2021). A site's number counts its element's sites in the structure's order."], "caution": "Some of these results are doubtful; see the notes after them.", "structure": {"cell": {"a": 6.436, "b": 15.353, "c": 5.657, "beta": 118.48}, "sites": [["Y", "4g", 0, 0.1918, 0], ["Y", "8j", 0.1927, 0.39, 0.3652], ["Ru", "4h", 0, 0.2496, 0.5], ["Ag", "4i", 0.2306, 0, 0.0651]], "relaxed_in": "r²SCAN", "starting_structure": "a calculated one from the Alexandria database"}, "values": {"sites": {"Y1": {"Vzz_1e21_V_per_m2": 7.21, "asymmetry": 0.34}, "Y2": {"Vzz_1e21_V_per_m2": 4.7, "asymmetry": 0.77}, "Ru": {"Vzz_1e21_V_per_m2": 13.6, "asymmetry": 0.71, "Vzz_axis": "along b", "isotope": "101Ru", "quadrupole_coupling_size_MHz": 151, "highest_NQR_line_MHz": 41.9}, "Ag": {"Vzz_1e21_V_per_m2": 4.85, "asymmetry": 0.43}}}, "ground_state": {"method": "r²SCAN", "program": "dft", "energy_above_hull_meV_per_atom": 28, "magnetic_order": "none"}, "notes_on_the_results": {"notes": ["By Löwdin's projections, Ru's d orbitals hold 7.57 electrons, and dxy + dx²−y² − (dxz + dyz)/2 − dz² is −0.05, with z along the axis of Vzz. These counts move charge from anions to cations, so they compare only between sites with like neighbours, and to about 0.03 electron. A positive imbalance makes Vzz more positive, but uneven p orbitals, which aren't counted, often outweigh it.", "At Y1, Y2 and Ag, a coarser mesh of k-points may change the gradient by up to a quarter, or by 0.04 × 10²¹ V/m² where it is small."]}, "run_times": {"this_property": ["r²SCAN single point with electric field gradients, 2 runs (10 atoms): 27 s (882 k-points) and 42 s (1,755 k-points) on 16 vCPUs (AMD EPYC).", "r²SCAN single point (10 atoms, 384 k-points): 20 s on 16 vCPUs (AMD EPYC).", "Together these used 24 vCPU-minutes."]}}